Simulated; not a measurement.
{"formula": "TlBi2NpO8", "space_group": "C2/m", "property": "magnetic ground state among collinear orders", "method": {"name": "r²SCAN", "program": "dft", "known_error": "On compounds of Ce, Yb and the actinides in our tests, it told rightly whether a magnet has a net moment or is an antiferromagnet in 29 of 41, and gave moments to 30 of 43 that have no magnetic order."}, "notes": ["The values leave out spin–orbit coupling.", "The ground state's two gaps alone don't show whether spin–orbit coupling has inverted the bands.", "Where empty 5f levels set the gap, that in r²SCAN can be far narrower than a hybrid functional's, and we haven't tested it against measurement.", "With spin–orbit coupling a gap in r²SCAN is usually too narrow, unless the bands are inverted, so it needn't be nearer the real one than the gap without."], "values": {"magnetic_order": "none", "kind_of_order_is_decided_in_this_method": true, "net_moment_μB_per_formula_unit": 0.0}, "structure": {"cell": {"a": 7.47, "b": 6.994, "c": 7.349, "beta": 91.97}, "sites": [["Tl", "2a", 0, 0, 0], ["Bi", "4i", 0.4799, 0, 0.7501], ["Np", "2c", 0, 0, 0.5], ["O", "4g", 0, 0.2892, 0], ["O", "4h", 0, 0.2927, 0.5], ["O", "4i", 0.1663, 0, 0.3144], ["O", "4i", 0.1943, 0, 0.7253]], "relaxed_in": "r²SCAN", "starting_structure": "a calculated one from the Alexandria database"}, "ground_state": {"method": "r²SCAN", "program": "dft", "energy_above_hull_meV_per_atom": 106}, "notes_on_the_results": {"notes": ["No lower state came from starting with parallel or opposed spins."]}}